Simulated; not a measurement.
{"property": "migration barrier of a dopant or an impurity", "host": "SiO2", "host_structure": "α-quartz", "guest": "Ge", "defect": "interstitial Ge", "charge": 2, "unpaired_electrons": 0, "choice_of_charge": "A rough first look in r²SCAN tried the charges +4, +2 and 0. This one was taken as the lowest of those over part of the gap. It needn't be the stable one at a given Fermi level.", "definition": "The highest point of the lowest path that was found on which the guest can travel without end in at least one direction, counted from the defect's lowest form (a form is a relaxed local minimum), at a fixed charge and spin. As for diffusion in equilibrium, the path needn't pass through that form, though a guest that starts there has to get out of it first. The guest may take a host atom's site while that atom stays beside it (within 3.3 Å for the lowest form, unless the path has a lower one, and about 4.7 Å on the way, or 0.3 Å more in the larger cell). It leaves out the energy to form the defect, and any trapping at others.", "method": "Plane-wave PAW DFT in our DFT code, on the host's r²SCAN lattice, with the supercell fixed and all atoms free. Forms were relaxed from many starts and joined by climbing-image elastic bands, in r²SCAN at 420 eV, in 72 sites with one mean-value k-point. The search then went on from its low forms and hops in 243 sites with the Γ point. In all it took 82 relaxations and 40 bands in r²SCAN. r²SCAN's barrier is from single points on the deciding structures, at 520 eV with one mean-value k-point. HSE06's adds to each of those the change from r²SCAN to HSE06 in the 72-site cell, where both relaxed the forms and the bands. HSE06 had no search of its own. The barrier has no spin polarisation. Single points at 420 eV, with the searches' k-points, then tested the lowest form and the highest saddle against r²SCAN's triplet and, if that lay under 2.5 eV above, against a start with opposite spins. Warnings about magnetism can come from those. A charged cell has a uniform background, and no correction, which would nearly cancel in a barrier. There is no zero-point, thermal, spin–orbit or added dispersion term.", "known_errors": "Against measured barriers of interstitials, r²SCAN missed 13 in covalent semiconductors, mostly silicon, by 0.11 eV on average (at worst 0.75 too low); 5 of H, Li and He in TiO₂, SnO₂ and In₂O₃ by 0.42 eV on average (at worst 1.15 too low); and 10 loosely measured ones, most in nitrides, by 0.43 eV on average (at worst 1.15 too low). HSE06 did about as well. None was of a halogen or in HfO₂, ZrO₂ or Al₂O₃, and a measured barrier can include trapping or be along a harder direction. The search can miss a lower form or path. A second one, with other random starts and twice the effort, moved 3 of 97 barriers by over 0.1 eV. VASP, on the same structures, came within 0.02 eV of 18 r²SCAN barriers of closed-shell defects in hosts with a gap, on average, and 0.11 at worst.", "migration_barrier_eV": {"r2SCAN": 0.17, "HSE06": 0.2}, "r2SCAN_barrier_is_for_travel": "along [0 0 1]", "directions": {"about": "These are r²SCAN's as relaxed, and those by extent count from form A. Directions and planes are in the conventional cell, and stand for their equivalents, which together may span more dimensions than one path does. All but the lowest had a lighter search, and so are upper bounds.", "r2SCAN_barriers_by_extent_of_travel_eV": {"along [0 0 1]": 0.16, "in all three dimensions": 1.3}}, "path": {"about": "Structures and energies here are r²SCAN's as relaxed, before the final single points, and energies count from form A. A letter stands for all of a form's copies by symmetry, and a hop may be taken either way. Up to five of the lowest forms are listed, with those on the path. Other atoms than those named may lie well off their sites.", "forms": {"A": {"r2SCAN_energy_eV": 0.0, "is": "Ge between the sites. Nearest to the guest are 4 O at 2.18 to 2.32 Å and 2 O at 2.52 to 2.53 Å."}}, "hops": [{"hop": 1, "between": ["A", "A"], "largest_moves": "Ge by 1.9 Å", "r2SCAN_energies_along_it_eV": [0.0, 0.01, 0.05, 0.13, 0.16, 0.16, 0.16, 0.11, 0.05, 0.01, 0.0], "is_the_highest": true}], "a_sequence_of_hops_that_repeats": [1], "at_the_highest_saddle": "Nearest to the guest are 2 O at 2.06 to 2.07 Å and 2 O at 2.31 to 2.38 Å."}, "r2SCAN_as_relaxed_by_sites_in_the_supercell_eV": {"72": 0.14, "243": 0.17, "72, for the larger cell's form and saddle": 0.13}, "structures": {"about": "The cells are the host's r²SCAN ones. The atoms are those within 4.5 Å of the guest, in Å from it, as r²SCAN relaxed them. The saddle needn't lie beside the lowest form.", "space_group": "P3_221 (154)", "conventional_cell_ang": [[4.921, 0.0, 0.0], [-2.46, 4.262, 0.0], [0.0, 0.0, 5.416]], "supercell_ang": [[-7.381, 12.785, 0.0], [-7.381, -12.785, 0.0], [0.0, 8.523, 16.249]], "lowest_form": ["Ge 0.00 0.00 0.00", "O 0.02 -2.17 -0.15", "O 0.01 2.18 0.16", "O -1.66 -0.75 -1.42", "O -1.66 0.75 1.44", "O 1.16 1.17 -1.90", "O 1.16 -1.17 1.92", "Si -1.43 -2.33 -0.94", "Si -1.43 2.33 0.95", "Si 1.20 2.53 -0.97", "Si 1.20 -2.53 0.98", "O 2.95 -0.63 -1.46", "O 2.95 0.63 1.48", "Si 2.10 0.03 -2.67", "Si 2.10 -0.03 2.68", "O 1.12 -1.09 -3.29", "O 1.12 1.09 3.31", "O 2.59 -2.64 0.22", "O 2.59 2.64 -0.21", "O -2.49 -2.74 0.16", "O -2.50 2.74 -0.14", "Si -2.65 -0.05 -2.61", "Si -2.66 0.06 2.63", "O -3.53 1.05 -1.86", "O -1.71 0.60 -3.73", "O -3.54 -1.05 1.88", "O -1.33 -3.26 -2.20", "O -1.71 -0.60 3.74", "O -1.33 3.26 2.22", "Si 3.58 -2.03 -0.92", "Si 3.58 2.03 0.94", "O 0.78 3.85 -1.73", "O 0.78 -3.85 1.74"], "highest_saddle": ["Ge 0.00 0.00 0.00", "O 1.57 1.23 0.51", "O 1.70 -0.88 -0.81", "O -1.84 0.89 -1.08", "O -2.05 -0.51 1.10", "O 0.09 -1.44 2.30", "Si 2.76 0.22 -0.13", "Si -1.40 -1.88 1.77", "Si -2.98 0.21 -0.06", "O 0.20 1.85 -2.43", "O -1.18 -2.90 0.55", "Si 1.40 -2.11 -1.94", "Si -1.29 2.24 -1.89", "O 0.21 1.82 2.66", "Si 1.34 2.45 1.70", "O 0.27 -1.49 -2.91", "O 0.82 -3.34 -1.10", "O -1.17 3.36 -0.76", "O 3.53 -0.40 1.09", "O 3.57 0.88 -1.29", "O 0.81 3.74 0.93", "O -2.17 -2.21 -2.44", "O -3.81 -0.88 -0.84", "Si -0.19 -4.05 -0.04", "O -2.21 2.62 2.27", "O -3.84 1.37 0.59", "Si 1.15 -2.00 3.45", "Si -1.17 -1.77 -3.64", "Si -1.20 2.13 3.44", "O 2.57 -2.23 2.72", "O -2.29 -2.41 2.97", "Si -0.17 4.48 -0.14"]}, "warnings_in_any_run_including_those_set_aside": {"cutoff_below_recommended": "The cutoff of 420 eV is below the recommended 500 eV.", "barrier_in_doubt": "The path is highest at an end point, so it has no barrier, to the accuracy of force_tolerance.", "neb_end_point": "The first end point is at least 0.326 eV higher than another geometry on the same side of the energy maximum, so the barrier from this end point is underestimated."}, "run_times": ["a first look at one charge, with several r²SCAN relaxations side by side, in our DFT code (73 atoms): 104 s on 16 vCPUs (AMD EPYC).", "a stretch of the search, which is many r²SCAN relaxations and elastic bands, in our DFT code, 2 runs (73 to 244 atoms): 2,007 to 2,481 s each on 16 vCPUs (AMD EPYC).", "r²SCAN single point, in our DFT code, 2 runs (73 atoms): 14 to 15 s each on 16 vCPUs (AMD EPYC).", "r²SCAN single point, at the higher cutoff and on the finer mesh, in our DFT code, 2 runs (244 atoms): 56 to 59 s each on 16 vCPUs (AMD EPYC).", "relaxations in r²SCAN and then in HSE06, in our DFT code (73 atoms): 52 s on 16 vCPUs (AMD EPYC).", "elastic bands in r²SCAN and then in HSE06, with their ends' relaxations, in our DFT code (73 atoms): 188 s on 16 vCPUs (AMD EPYC).", "HSE06 single point, in our DFT code (73 atoms): 32 s on 16 vCPUs (AMD EPYC).", "r²SCAN single points that test a closed shell against spin-polarised states, in our DFT code, 3 runs (73 to 244 atoms): 41 to 141 s each on 16 vCPUs (AMD EPYC)."]}